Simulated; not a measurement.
{"formula": "Ba7Fe5Ge2O20", "space_group": "R-3m", "property": "orbital make-up of the electronic states", "method": {"name": "r²SCAN+U (U = 2.5 eV on Fe), with Löwdin's projections of the states", "program": "our DFT code", "known_error": "In our tests on eleven compounds of Cr to Ni, VASP's U, which acts on other orbitals than our DFT code's, gave the d states 1 to 9 points more of the valence edge, in one made the lowest empty state another band's, and moved the d states' centre up by up to 0.4 eV and the anion's p down by up to 0.6 in the five where those were compared, while another choice of orbitals often changes a share by 10 to 60% of itself."}, "notes": ["Our DFT code projects the states on free atoms' orbitals, made orthogonal by Löwdin's method, and our own script averages over energy, so counts and shares are approximate.", "A shell's centre is the mean energy of the middle 80% of its filled states, over all its element's atoms, and its marks are the means around their 10% and 90% points. Its count includes its share of the bonds, so a formally empty shell has one too.", "What a shell has below the lowest energy that is counted, as in the 2s bands of N, O and F, is left out, so its count can be short.", "Energies are from the Fermi level, and states are counted down to −12 eV, or −17 for Ba 5p and Ge 4s. A shell may have gaps between its marks, so its centre is a mean and needn't be a level. Weight in a distant band can pull a mark far out, and the centre too.", "The U lowers the filled states of the shell that it acts on and raises the empty ones, so these figures depend on its size.", "Densities of states are of both spins, and are converged to about 5%, except beside narrow peaks and in dips. Those at the Fermi level are averaged over about 0.1 eV, so beside a steep edge they take in its tail.", "The rest of the states lies in shells that aren't named, such as most elements' outer s, or in no orbital, as between the atoms. Most metals' empty p shells aren't projected on, so their neighbours' counts and shares take in part of that weight.", "The empty d shell of Ba is projected on for the shares, and not for the counts.", "The d shell of Ba is wide enough to take in part of the neighbours' states, so its weight at the Fermi level can be too high.", "These states are calculated without spin–orbit coupling, which would split Ba 5p.", "The remaining notes are on the crystal's structure and ground state.", "r²SCAN+U can choose the wrong magnetic order, or give one to a crystal that really has none."], "caution": "The crystal's structure or ground state is in some doubt; see the notes after the results.", "values": {"filled_shells": {"Ba 5p": {"electrons_per_atom": 5.9, "centre_eV": -11.23, "lower_mark_eV": -11.7, "upper_mark_eV": -9.9}, "Fe 3d": {"electrons_per_atom": 5.7, "centre_eV": -6.02, "lower_mark_eV": -7.5, "upper_mark_eV": -2.3}, "Ge 4s": {"electrons_per_atom": 0.5, "centre_eV": -7.51, "lower_mark_eV": -8.5, "upper_mark_eV": -5.3}, "Ge 4p": {"electrons_per_atom": 1.0, "centre_eV": -4.37, "lower_mark_eV": -7.3, "upper_mark_eV": -2.5}, "O 2p": {"electrons_per_atom": 5.2, "centre_eV": -2.74, "lower_mark_eV": -5.8, "upper_mark_eV": -1.2}}, "states_at_the_fermi_level_per_eV_per_atom": 0.062, "mean_states_per_eV_per_atom_in_ranges_from_the_fermi_level": {"−1.5 to 0 eV": 0.45, "−0.3 to 0 eV": 0.026, "0 to 0.3 eV": 0.097, "0 to 1.5 eV": 0.14}, "shares_at_the_fermi_level_percent": {"O 2p": 73, "Fe 3d": 22, "Ba 5d": 1, "the rest": 3}, "states_at_the_fermi_level_per_eV_per_atom_of_its_element": {"Ba 5d": 0.004, "Fe 3d": 0.094, "Ge 4s": 0.001, "Ge 4p": 0.002, "O 2p": 0.077}}, "structure": {"cell": {"a": 5.711, "c": 50.343}, "sites": [["Ba", "3a", 0, 0, 0], ["Ba", "6c", 0, 0, 0.1448], ["Ba", "6c", 0, 0, 0.2318], ["Ba", "6c", 0, 0, 0.3837], ["Fe", "3b", 0, 0, 0.5], ["Fe", "6c", 0, 0, 0.0742], ["Fe", "6c", 0, 0, 0.4481], ["Ge", "6c", 0, 0, 0.2994], ["O", "6c", 0, 0, 0.3334], ["O", "18h", 0.1485, 0.8515, 0.4773], ["O", "18h", 0.1651, 0.8349, 0.0955], ["O", "18h", 0.1668, 0.8332, 0.9528]], "relaxed_in": "r²SCAN+U (U = 2.5 eV on Fe)", "starting_structure": "a calculated one from the Open Quantum Materials Database"}, "ground_state": {"method": "r²SCAN+U", "program": "our DFT code", "energy_above_hull_meV_per_atom": 12, "magnetic_order": "ferrimagnetic", "kind_of_order_is_decided_in_this_method": false}, "notes_on_the_results": {"notes": ["Within 1.5 eV of the Fermi level the density of states, per eV and atom and averaged over about 0.1 eV, is highest (1.17) at −1.45 eV. Unaveraged, it is under 0.002, as in a gap or a very light band, from about +0.17 to +0.92 eV.", "The remaining notes are on the crystal's structure and ground state.", "The magnetic order is undecided, since the runs disagree on how the lowest states rank.", "In its magnetic order, a distortion shifts atoms by up to 0.06 Å, which is averaged out in the structure that is given.", "The electrons with a U may settle in several states, and this is the lowest that a search found in this cell.", "The ground state's Fermi level lies about 0.2 eV below a gap of about 0.8 eV, with 1 hole between them for every 34 atoms.", "The crystal comes out as a metal with its U, which suits insulators: a U favours moments, and an order of charges or orbitals that would open a gap can be missed."]}, "run_times": {"this_property": ["Our DFT code, r²SCAN+U single point with density of states, 2 runs (34 atoms, 7×7×7 k-mesh, 14×14×14 k-mesh for the density of states, spin-polarised): 15 min each on 16 vCPUs (AMD EPYC).", "Of these, the runs added for the analysis of the shells (methods run: r²SCAN+U) used 4.1 vCPU-hours.", "Of these, the runs added for the analysis of the Fermi level (methods run: r²SCAN+U) used 4.1 vCPU-hours.", "A calculation may also rest on runs that weren't added for it."]}}